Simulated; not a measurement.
{"formula": "BiCuW2O8", "space_group": "P-1", "property": "electric field gradients and quadrupole couplings", "method": {"name": "r²SCAN", "program": "dft", "known_error": "In our tests on 74 crystals, 83 quadrupole couplings of various elements lay typically 10% from the measured ones, and within 25% four times in five, though small ones can be far off."}, "notes": ["The gradients are for atoms at rest. Vzz is the tensor's principal value of largest size. A coupling is the size of eQVzz/h, for the isotope's tabulated quadrupole moment Q (Stone, IAEA, INDC(NDS)-0833, 2021, and for Bi arXiv:2503.19488). A site's number counts its element's sites in the structure's order. The gradients are calculated with harder PAW data than usual, which can change the gradients at elements other than Bi by about a tenth.", "Spin–orbit coupling is left out, which can move the gradients at and beside Bi and W. In our tests it moved some heavy elements' by next to nothing, and Bi's in Bi₂Se₃ by over half.", "The remaining notes are on the crystal's structure and ground state.", "A measured crystal that otherwise matches it is reported with a distortion to a lower symmetry, which the calculated one lacks.", "r²SCAN binds monovalent Cu in oxides too weakly against divalent Cu and the metal, by about 0.1 eV for each Cu atom in our test against measurement. So it makes Cu₂O unstable against CuO and Cu, though the real one is stable.", "r²SCAN puts Cu's and Ag's filled d levels too high, so such a compound's gap is typically 0.8 to 1.5 eV too narrow, and can close.", "With spin–orbit coupling a gap in r²SCAN is usually too narrow, so it needn't be nearer the real one than the gap without."], "caution": "Some of these results are doubtful; see the notes after them.", "values": {"sites": {"Bi": {"Vzz_1e21_V_per_m2": 21.3, "asymmetry": 0.48, "Vzz_axis": "at 70° to its shortest bond (to O)", "isotope": "209Bi", "quadrupole_coupling_size_MHz": 217, "highest_NQR_line_MHz": 35.5}, "Cu": {"Vzz_1e21_V_per_m2": -8.12, "asymmetry": 0.47, "isotope": "63Cu", "quadrupole_coupling_size_MHz": 43.2, "highest_NQR_line_MHz": 22.4}, "W": {"Vzz_1e21_V_per_m2": 20.9, "asymmetry": 0.77}, "O1": {"Vzz_1e21_V_per_m2": 2.53, "asymmetry": 0.53, "isotope": "17O", "quadrupole_coupling_size_MHz": 1.57, "highest_NQR_line_MHz": 0.449}, "O2": {"Vzz_1e21_V_per_m2": -4.0, "asymmetry": 0.47, "isotope": "17O", "quadrupole_coupling_size_MHz": 2.48, "highest_NQR_line_MHz": 0.715}, "O3": {"Vzz_1e21_V_per_m2": 3.7, "asymmetry": 0.82, "isotope": "17O", "quadrupole_coupling_size_MHz": 2.29, "highest_NQR_line_MHz": 0.623}, "O4": {"Vzz_1e21_V_per_m2": 2.7, "asymmetry": 0.17, "isotope": "17O", "quadrupole_coupling_size_MHz": 1.67, "highest_NQR_line_MHz": 0.498}}}, "structure": {"cell": {"a": 5.01, "b": 6.052, "c": 6.161, "alpha": 109.45, "beta": 92.08, "gamma": 112.49}, "sites": [["Bi", "1a", 0, 0, 0], ["Cu", "1f", 0.5, 0, 0.5], ["W", "2i", 0.2443, 0.4767, 0.6667], ["O", "2i", 0.0031, 0.254, 0.7759], ["O", "2i", 0.032, 0.6899, 0.6623], ["O", "2i", 0.4608, 0.2968, 0.5227], ["O", "2i", 0.4965, 0.7255, 0.9244]], "relaxed_in": "r²SCAN", "starting_structure": "a measured one from the Crystallography Open Database"}, "ground_state": {"method": "r²SCAN", "program": "dft", "energy_above_hull_meV_per_atom": 28, "magnetic_order": "none"}, "notes_on_the_results": {"notes": ["By Löwdin's projections, Bi's p orbital along the axis of Vzz holds 0.44 electrons, and the two across it 0.48 each on average. These counts move charge from anions to cations, so they compare only between sites with like neighbours, and to about 0.03 electron. So small an imbalance says little about the gradient.", "Where the asymmetry is near 1, Vzz's sign and axis say little.", "The remaining notes are on the crystal's structure and ground state.", "The crystal's relaxation began in space group P1 with 12 atoms in the primitive cell, and ended within 0.03 Å of the higher symmetry of space group P-1."]}, "run_times": {"this_property": ["r²SCAN single point with electric field gradients (12 atoms, 240 k-points, 800 eV cutoff): 57 s on 16 vCPUs (AMD EPYC).", "r²SCAN single point (12 atoms, 240 k-points): 29 s on 16 vCPUs (AMD EPYC).", "Together these used 23 vCPU-minutes."]}}